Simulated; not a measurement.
{"formula": "CsRbNa2S2", "space_group": "P4mm", "property": "spin–orbit splittings at the band edges", "method": {"name": "r²SCAN with spin–orbit coupling", "program": "dft", "known_error": "In our tests on 11 semiconductors with no atom heavier than tellurium, r²SCAN's split-off energies were typically 5% under the measured ones (in Carrier and Wei, arXiv:cond-mat/0403409), while its gaps are usually too narrow, and its spin splittings have had only one test against measurement (Sakano et al., arXiv:1205.3005)."}, "notes": ["The bands, and so the gap, were made self-consistent with spin–orbit coupling, with no atom moved.", "The remaining notes are on the crystal's structure and ground state.", "The gap in r²SCAN+rVV10 is typically 20 to 30% too narrow, by our tests."], "structure": {"cell": {"a": 4.714, "c": 7.684}, "sites": [["Cs", "1a", 0, 0, 0], ["Rb", "1b", 0.5, 0.5, 0.2974], ["Na", "2c", 0.5, 0, 0.6449], ["S", "1a", 0, 0, 0.4463], ["S", "1b", 0.5, 0.5, 0.8426]], "relaxed_in": "r²SCAN+rVV10", "starting_structure": "a calculated one from the Open Quantum Materials Database"}, "values": {"r²SCAN_gap_without_the_coupling_eV": 3.05, "r²SCAN_gap_with_the_coupling_eV": 3.02, "valence_top_at": "Z", "conduction_bottom_at": "Γ", "valence_spin_splitting_meV": 0, "valence_spin_splitting_coefficient_α_eV_Å": "under 0.05", "conduction_spin_splitting_meV": 0, "conduction_spin_splitting_coefficient_α_eV_Å": "under 0.05"}, "ground_state": {"method": "r²SCAN+rVV10", "program": "dft", "energy_above_hull_meV_per_atom": 6, "magnetic_order": "none"}, "notes_on_the_results": {"notes": ["Without the coupling, neither edge is a threefold level that lies clear of the other bands, so no split-off energy is given.", "Spins at the valence edge: the band's two branches lie within 1 meV of each other. Near Z they have no splitting that is linear in k, or one with a coefficient under 0.05 eV Å.", "Spins at the conduction edge: the band's two branches lie within 1 meV of each other. Near Γ they have no splitting that is linear in k, or one with a coefficient under 0.05 eV Å. The fit gives about 0.027, which is too small to be resolved here."]}, "run_times": {"this_property": ["r²SCAN single point, 2 runs (6 atoms): 7 s (75 k-points) and 9 s (216 k-points) on 4 vCPUs (Intel Xeon).", "r²SCAN single point with band energies, 3 runs (6 atoms, 75 k-points): from 6 s (bands at 11 k-points) to 15 s (bands at 59 k-points) on 4 vCPUs (Intel Xeon), summing to 28 s.", "r²SCAN+SOC single point with band energies (6 atoms, 75 k-points, with a search for the band edges over many further k-points): 19 s on 16 vCPUs (Intel Xeon).", "Together these used 8.0 vCPU-minutes."]}}